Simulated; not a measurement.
{"title": "On bare MgO(100), TiCl₄ converts the oxide: one Mg atom leaves with Cl ligands, and the rest of the reagent stays", "sort": "conversion", "process": "A model of a step in thermal atomic layer etching. Materials and reagents are varied systematically, so this pair needn't be a known or workable etch.", "surface": "bare MgO(100). The reacting atom is one of the top Mg atoms, chosen for its low coordination. It starts with 5 O as neighbours.", "notation": "Each energy is that of its equation's right side less the left, so it's negative where energy is released. What isn't in square brackets is a gas.", "series": [{"series": "On oxides, TiCl₄ converts the oxide: a metal atom leaves with Cl ligands, and the rest of the reagent stays", "what_changes": "the surface", "here": "bare MgO(100)"}, {"series": "On the (100) face of a rock-salt oxide, TiCl₄ converts the oxide: a metal atom leaves with Cl ligands, and the rest of the reagent stays", "what_changes": "the compound", "here": "MgO"}, {"series": "On bare MgO(100), a reagent converts the oxide: one Mg atom leaves with Cl ligands, and the rest of the reagent stays", "what_changes": "the reagent", "here": "TiCl₄"}, {"series": "On bare MgO(100), MCl₄ converts the oxide: one Mg atom leaves with Cl ligands, and the rest of the reagent stays", "what_changes": "the central atom M", "here": "Ti"}], "method": {"slab": "The slab was cut from the bulk crystal, with 3 planes, of which the lowest is held. Its back is bare and relaxed. For this record DFT relaxed all but the 32 held atoms of the slab's 96 (Mg₄₈O₄₈), in a periodic cell of 11.87 by 11.87 Å at 90° (1.41 nm²) that is 25 Å high.", "dft": "Plane-wave PAW DFT in our DFT code, with a cutoff of 570 eV (around which the plane waves fade out), the Γ point alone, Gaussian smearing of 0.02 eV and a dipole correction. Each gas is one molecule in a box, at the same cutoff. Structures were converged on r²SCAN+rVV10's own forces, to 0.03 eV/Å unless a doubt says otherwise, by our optimiser, in which a learned potential only chooses the next point. Each energy is then a single point with a search for lower electronic states, magnetic ones included. The values in HSE06-D3(BJ), rev-vdW-DF2, RPBE and ωB97M-V are such single points on r²SCAN+rVV10's structures, and not those methods' own minima or saddles. RPBE has no dispersion term, so can put a state that dispersion binds, as it does a large adsorbed molecule, far too high. VASP 6.6.1 repeated r²SCAN+rVV10's single points, with its own PAW datasets and a cutoff of 600 eV.", "search": "Each changed surface was searched with the potential PET-MAD-S 1.6, learned from r²SCAN without spin, with D3(BJ) added, in 432 relaxations from random starts, short hot dynamics, ligands placed anew and hops of anions. Only forms in which every ligand is whole and bonded to some metal atom or the new centre, and no other metal atom has moved by over 1.6 Å, were counted. Those counts include a deeper search, from new starts and with more moves of anions, for the surface with 1 Ti in place of its Mg atom, and 2 Cl adsorbed. Molecules' shapes and spins were searched with the learned potential OrbMol-v2. DFT relaxed the lowest one or few of each, and its own lowest is given. A lower form may exist."}, "known_errors": ["This sort of step hasn't been checked against measurements on surfaces.", "A search with twice the effort and another seed led DFT to a form of one of the changed surfaces over 0.1 eV lower in 11 of 46 repeated cases (by up to 1.33 eV). Those repeats were made without any deeper search. On halides, slabs with 1.5 to 2.1 times the atoms changed 12 cases' energies by 0.076 eV on average (2.1% of their mean size), and by at most 0.22. VASP, on the same structures and where it found the same total moments, changed 26 cases' energies by 0.035 eV on average (1.3% of their mean size), and by at most 0.18. A finer k-mesh changed 24 cases' energies by 0.007 eV on average (0.2% of their mean size), and by at most 0.08.", "With two or more ligands on the atom, one search alone can miss a far lower form. ", "Molecules and crystals passed our check of the changes between like cases, against measured or tabulated enthalpies, which include the vibrations that these energies lack. r²SCAN+rVV10's mean errors, with their shares of the enthalpies' mean size, were 0.17 eV (5%) for 19 sublimations of halides, 0.10 eV (9%) for 13 gaseous dimers and adducts, 0.31 eV (33%) for 9 gas reactions that each exchange two to four F for Cl (half of it from InF₃ alone) and 0.33 eV (35%) for 4 reactions that form gaseous acetylacetonates. In the first two groups its values mostly lie above the enthalpies. On r²SCAN+rVV10's structures the four shares were 4, 8, 50 and 52% in HSE06-D3(BJ); 11, 10, 39 and 46% in rev-vdW-DF2; 43, 42, 41 and 53% in RPBE; 4, 5, 35 and 24% in ωB97M-V.", "Energies are electronic ones, extrapolated to no smearing, with no zero-point, thermal or entropy terms and no spin–orbit coupling. They hold for this slab and coverage, and the slab's size wasn't varied for this case.", "These are differences between minima. No barrier was calculated, nor any decomposition of the ligands, and each gas is the one written molecule, though some would condense or form larger ones.", "A conversion counts from the free reagent and the bare surface, so it includes the binding of all that stays. The merely adsorbed reagent may lie far lower, so a negative value doesn't show that the oxide is etched."], "values": [{"quantity": "energy of the conversion", "definition": "[the starting surface] + TiCl₄ → [the surface with 1 Ti in place of its Mg atom, and 2 Cl adsorbed] + MgCl₂", "eV": {"r²SCAN+rVV10": -0.56, "HSE06-D3(BJ)": -0.88, "rev-vdW-DF2": -0.4, "RPBE": -0.08, "ωB97M-V": -0.77, "r²SCAN+rVV10 in VASP": -0.52}, "agreement": "The 4 methods with dispersion agree on the sign, and span 0.48 eV, or 86% of r²SCAN+rVV10's value. RPBE, without dispersion, has the same sign as r²SCAN+rVV10."}], "states": {"about": "All of these are r²SCAN+rVV10's, unless a key names another method. An atom's number is its place in the cell, and a bonded neighbour is any atom within about 1.3 times the sum of the covalent radii. A slab's gap and edges are those of the whole thin slab at its k-points, surface states and underside included, so they aren't the material's own. Where a molecule has no bound empty level, its LUMO is a state of its box. The dipole is the whole cell's, and is positive where its positive end is on top. Numbers differ from state to state. Positions are those of the reacting atom, its ligands and their bonded neighbours, or of the atoms around a vacancy, with the vacuum along +z.", "each": [{"state": "the starting surface", "formula": "Mg₄₈O₄₈", "bonded_neighbours_Å": {"Mg74": "O58 2.08, O90 2.10, O89 2.10, O85 2.10, O86 2.10"}, "bonds_that_tie_it_to_the_surface_Å": {"Mg74": [2.08, 2.1, 2.1, 2.1, 2.1]}, "bader_charges_e": {"Mg74": 1.74}, "gap_eV": {"r²SCAN+rVV10": 4.09, "HSE06-D3(BJ)": 4.89}, "band_edges_from_the_vacuum_eV": {"r²SCAN+rVV10": {"highest_filled": -5.45, "lowest_empty": -1.36}, "HSE06-D3(BJ)": {"highest_filled": -6.1, "lowest_empty": -1.22}}, "dipole_e_Å": 0.0, "positions_Å": "O58 5.91 2.96 8.12; Mg74 5.91 2.96 10.20; O85 4.43 1.48 10.24; O86 4.43 4.44 10.24; O89 7.40 1.48 10.24; O90 7.40 4.44 10.24"}, {"state": "TiCl₄", "formula": "TiCl₄", "bonded_neighbours_Å": {"Ti1": "Cl3 2.17, Cl4 2.17, Cl5 2.17, Cl2 2.17"}, "bader_charges_e": {"Ti1": 2.03, "Cl5": -0.51}}, {"state": "the surface with 1 Ti in place of its Mg atom, and 2 Cl adsorbed", "formula": "Mg₄₇TiO₄₈Cl₂", "other_starts_relaxed_by_dft_lie_higher_by_eV": [0.0, 0.07, 0.14], "bonded_neighbours_Å": {"Ti96": "O85 1.91, O84 2.00, O89 2.00, O88 2.04, O58 2.21, Cl98 2.28"}, "bonds_that_tie_it_to_the_surface_Å": {"Ti96": [1.91, 2.0, 2.0, 2.04, 2.21]}, "ligands'_bonds_to_metal_atoms_Å": ["Cl: Cl97–Mg71 2.32", "Cl: Cl98–Ti96 2.28"], "bader_charges_e": {"Ti96": 2.27, "Cl97": -0.88, "Cl98": -0.64, "sum over the ligands": -1.52}, "gap_eV": {"r²SCAN+rVV10": 2.6, "HSE06-D3(BJ)": 3.72}, "band_edges_from_the_vacuum_eV": {"r²SCAN+rVV10": {"highest_filled": -6.24, "lowest_empty": -3.64}, "HSE06-D3(BJ)": {"highest_filled": -6.81, "lowest_empty": -3.09}}, "dipole_e_Å": -1.29, "positions_Å": "O58 5.93 2.95 8.17; Mg71 2.88 6.00 10.48; O84 4.52 1.54 10.20; O85 4.57 4.30 10.17; O88 7.35 1.53 10.17; O89 7.33 4.36 10.20; Ti96 5.91 2.96 10.38; Cl97 3.19 5.69 12.77; Cl98 6.00 2.87 12.65"}, {"state": "MgCl₂", "formula": "MgCl₂", "bonded_neighbours_Å": {"Mg1": "Cl3 2.17, Cl2 2.17"}, "bader_charges_e": {"Mg1": 1.7, "Cl2": -0.85, "Cl3": -0.85}, "homo_lumo_gap_eV": {"r²SCAN+rVV10": 5.94, "HSE06-D3(BJ)": 6.44}, "positions_Å": "Mg1 8.50 8.00 8.00; Cl2 10.53 7.66 8.71; Cl3 6.48 8.34 7.29"}]}, "run_times": ["r²SCAN+rVV10 relaxation in our DFT code, with the learned potential PET-MAD choosing the steps, 5 runs (96 to 98 atoms): 31 to 121 s each on 16 vCPUs (AMD EPYC, Intel Xeon).", "r²SCAN+rVV10 single point in our DFT code, with a search for lower electronic states, 5 runs (96 to 98 atoms): 44 to 197 s each on 16 vCPUs (AMD EPYC, Intel Xeon).", "search for low forms with the learned potential PET-MAD and D3(BJ), 4 runs (97 to 98 atoms): 1,305 to 2,178 s each on 16 vCPUs (AMD EPYC).", "search for low forms with the learned potential PET-MAD and D3(BJ) (96 atoms): 1,757 s on 32 vCPUs (AMD EPYC).", "rev-vdW-DF2 single point in our DFT code, with a search for lower electronic states, 2 runs (96 to 98 atoms): 24 to 144 s each on 16 vCPUs (AMD EPYC, Intel Xeon).", "RPBE single point in our DFT code, with a search for lower electronic states, 2 runs (96 to 98 atoms): 19 to 25 s each on 16 vCPUs (AMD EPYC).", "HSE06-D3(BJ) single point in our DFT code, with a search for lower electronic states (96 atoms): 13 s on one H100.", "ωB97M-V single point in our DFT code, with a search for lower electronic states (96 atoms): 21 s on one H200.", "search for a molecule's low forms with the learned potential OrbMol-v2, 2 runs (3 to 5 atoms): 8 to 16 s each on 8 vCPUs (AMD EPYC).", "r²SCAN+rVV10 relaxation of a molecule in our DFT code, with the learned potential OrbMol-v2 choosing the steps, 2 runs (3 to 5 atoms): 14 to 15 s each on 16 vCPUs (AMD EPYC).", "r²SCAN+rVV10 single point of a molecule in our DFT code, with a search for lower electronic states, 2 runs (3 to 5 atoms): 36 to 44 s each on 8 vCPUs (AMD EPYC).", "rev-vdW-DF2 single point of a molecule in our DFT code, with a search for lower electronic states, 2 runs (3 to 5 atoms): 24 to 27 s each on 8 vCPUs (AMD EPYC).", "RPBE single point of a molecule in our DFT code, with a search for lower electronic states, 2 runs (3 to 5 atoms): 11 to 12 s each on 8 vCPUs (AMD EPYC).", "HSE06-D3(BJ) single point of a molecule in our DFT code, with a search for lower electronic states (5 atoms): 10 s on one H100.", "ωB97M-V single point of a molecule in our DFT code, with a search for lower electronic states (5 atoms): 16 s on one H200.", "HSE06-D3(BJ) single point in our DFT code, with a search for lower electronic states (98 atoms): 414 s on 16 vCPUs (AMD EPYC 9755).", "ωB97M-V single point in our DFT code, with a search for lower electronic states (98 atoms): 1,938 s on 16 vCPUs (AMD EPYC 9755).", "HSE06-D3(BJ) single point of a molecule in our DFT code, with a search for lower electronic states (3 atoms): 25 s on 8 vCPUs (AMD EPYC).", "ωB97M-V single point of a molecule in our DFT code, with a search for lower electronic states (3 atoms): 52 s on 8 vCPUs (AMD EPYC)."]}